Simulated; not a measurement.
{"fragment": "Co(CH2CHCH2)(CO)3", "formula": "CoC6H5O3", "face": "CoAl(110)", "about": "Part of a network of reactions for the thermal atomic layer deposition of CoAl on itself. The slab was cut from the crystal at rev-vdW-DF2's lattice (a = 2.839 Å), and is 6.2 Å thick, with its lowest 50% of atoms held and Al and Co outermost. It's the face that NiAl and RhAl have lowest in rev-vdW-DF2, and its surface energy is 5% above that of CoAl's own lowest, (210), at the middle of the film's range of chemical potentials. In rev-vdW-DF2's tests of this slab with Cl, CO and an adatom, a finer k-mesh than the energies' moved an energy of adsorption by up to 0.02 eV (0.8%), a wider cell (where the site was the same) by 0.006 eV (0.3%), and more held layers by 0.04 eV (1.9%), where the percentages are of those energies' mean size. The clean slab has no moment in rev-vdW-DF2, but r²SCAN+rVV10 has a magnetic state that is 41 meV an atom lower, which isn't used.", "method": "Plane-wave PAW DFT. rev-vdW-DF2 made the structures and vibrations, from starts that learned potentials proposed, and r²SCAN+rVV10, optB88-vdW and RPBE are single points on those structures. optB88-vdW is close kin to rev-vdW-DF2, so their agreement shows little, and RPBE has no dispersion, so it binds large fragments too weakly. A star marks what is adsorbed. Each fragment is alone in its cell on a clean face, where a film that grows is crowded and rough. Energies are electronic, with no zero-point energy unless they say so. The slab is Al56Co56, with its lowest 56 atoms held, in a cell of 1.60 nm² by 27.5 Å, with a dipole correction. Its k-mesh is 2×2 shifted for structures and 2×2 shifted for energies, which are extrapolated from a Gaussian smearing of 0.2 eV. Each energy had a search for lower electronic states. rev-vdW-DF2's also tested for a magnet, and the other methods have spin only where it found one. Free molecules and solids were relaxed in rev-vdW-DF2 too, in cells and meshes of their own, and each method has one cutoff for them and the slab. Atoms count as bonded within 1.22 times the sum of their covalent radii plus 0.1 Å, and hollows of different stacking aren't told apart. Wavenumbers are with the slab held still, so by the reduced mass the stretch of a bond to one of its atoms is too low, by up to about half where that atom is much the lighter.", "search": "The learned potential PET-MAD relaxed 112 starts, which were made by bringing the free molecule down onto the face, so a form that lies behind a barrier isn't among them. It then tried 96 changes to the lowest. Another learned potential relaxed 144 more starts. DFT relaxed 4 of the proposed structures. Its metal stayed off the slab. ", "known_errors": ["Against 9 binding energies of H, O and small molecules on Ru, Rh and Ir, derived from measurements, the mean absolute error was 0.33 eV (29% of the mean size) in rev-vdW-DF2, 0.49 (43%) in r²SCAN+rVV10, 0.33 (29%) in optB88-vdW and 0.29 (25%) in RPBE. In rev-vdW-DF2, all of them were too strong. RPBE's error is mostly that of NH₃ and two alkanes, which it binds too weakly or not at all. In rev-vdW-DF2, 7 differences between them of over 0.2 eV (0.61 on average) were 25% off, and 100% had the right sign. So rev-vdW-DF2 missed our pass mark (0.2 eV and 25%, with differences under 50% off and 85% right in sign). Trends between faces are barely tested. No measured case had a halogen, a precursor or a large ligand, or was on Mo or a compound.", "In all 26 whole reactions that were checked against tabulated enthalpies (of metal halides, carbonyls and RuO₄), all four methods put the way from the gaseous precursor to the film too far uphill, by a mean 1.6 to 1.9 eV a molecule (47% to 57% of the mean size). Their spread doesn't show this error, and how it's shared among the steps is unknown.", "A random 75 early fragments were searched again, about three times as hard and from another seed. In rev-vdW-DF2 that found a state over 0.1 eV lower (3% of a mean formation energy) in 6 of them, by at most 0.8 eV. The larger ones among them had had about 50 to 65 starts on PET-MAD, where later ones have 112."], "adsorption_energy_eV": {"reaction": "Co(CH2CHCH2)(CO)3(g) → Co(CH2CHCH2)(CO)3*", "rev-vdW-DF2": -0.61, "r²SCAN+rVV10": -0.81, "optB88-vdW": -0.54, "RPBE": 0.5, "range": "1.31 eV, 213% of their mean size (0.27 eV without RPBE)", "signs": "differ, but only by RPBE's"}, "formation_energy_eV": {"reaction": "Co(solid) + 6 CH4(g) + 3 H2O(g) → Co(CH2CHCH2)(CO)3* + 12.5 H2(g)", "rev-vdW-DF2": 8.44, "r²SCAN+rVV10": 9.61, "optB88-vdW": 8.2, "RPBE": 10.12, "range": "1.92 eV, 21% of their mean size (1.41 eV without RPBE)", "signs": "agree"}, "desorption": {"about": "Whole, by detailed balance with an ideal gas, assuming that every collision sticks with no barrier, on 15 sites a nm². It may react sooner. The adsorbate's atoms vibrate harmonically on a rigid slab, with imaginary modes and those under 50 cm⁻¹ raised to that, which understates the entropy of what is loosely bound.", "°C": [200, 300, 400], "rev-vdW-DF2_zero_point_change_on_adsorbing_eV": -0.09, "free_energy_of_adsorption_at_10_Pa_eV": {"rev-vdW-DF2": [0.7, 0.98, 1.27], "r²SCAN+rVV10": [0.5, 0.79, 1.07], "optB88-vdW": [0.77, 1.06, 1.34]}, "log10_rate_constant_per_s": {"rev-vdW-DF2": [11.2, 12.4, 13.2], "r²SCAN+rVV10": [9.1, 10.7, 11.7], "optB88-vdW": [12.0, 13.0, 13.7], "range": [2.9, 2.3, 2.0]}, "unbound_at_this_structure_or_too_weakly_bound_for_a_rate_in": ["RPBE"]}, "in_rev-vdW-DF2": {"bonded": "C to 1 Co; C to 1 Al and 2 Co; H to 1 Co", "bonds_to_the_slab_Å": {"C5–Co(s)": [2.03], "C7–Co(s)": [2.1, 2.14], "C7–Al(s)": [2.27], "H8–Co(s)": [1.78]}, "own_bonds_Å": {"Co1–C2": 2.02, "Co1–C5": 2.14, "C2–C5": 1.46, "Co1–H6": 1.83, "C5–H6": 1.16, "C5–C7": 1.47, "C7–H8": 1.17, "Co1–C10": 1.76, "C10–O11": 1.16, "Co1–C12": 1.78, "C12–O13": 1.15, "Co1–C14": 1.77, "C14–O15": 1.15}, "bader_charge_e": -0.73, "bader_charges_e": {"Co1": 0.64, "C2": -0.18, "C5": -0.24, "C7": -0.49, "C10": 0.92, "O11": -1.12, "C12": 0.91, "O13": -1.12, "C14": 0.93, "O15": -1.11}, "work_function_eV": {"clean": 5.01, "with_it": 5.26}, "d_band_centre_of_the_bonded_atoms_when_clean_eV": -0.72, "largest_move_of_a_slab_atom_Å": 0.2, "wavenumbers_cm-1": "16 24 25 45 57 64 84 86 115 174 218 255 340 373 397 423 439 470 487 489 511 525 545 565 570 738 749 812 909 946 999 1089 1119 1162 1288 1328 1425 1981 1991 2041 2297 2446 2846 2978 3052", "poses_and_their_eV_above_it_on_the_structures_mesh": [["C to 1 Co; C to 1 Al and 2 Co; H to 1 Co", 0.0], ["no bond to the slab", 0.08], ["C to 2 Al and 1 Co; C to 1 Al; C to 1 Al and 2 Co; H to 1 Co", 0.1]], "structure_Å": "Co1 0.00 0.00 3.99; C2 -0.03 -1.52 2.66; H3 -0.74 -2.34 2.85; H4 0.98 -1.89 2.45; C5 -0.54 -0.35 1.95; H6 -0.02 0.63 2.27; C7 -1.93 -0.21 1.51; H8 -2.53 -1.20 1.66; H9 -2.49 0.59 2.05; C10 -1.21 -0.80 4.99; O11 -1.94 -1.35 5.70; C12 1.76 -0.15 4.26; O13 2.87 -0.28 4.52; C14 -0.25 1.64 4.62; O15 -0.42 2.71 5.01; Co(s) -0.55 0.17 -0.02; Al(s) -2.84 1.13 -0.08; Co(s) -2.72 -1.39 -0.09"}, "run_times": ["a search for a fragment's poses with the learned potential PET-MAD (127 atoms): 1,530 s on 16 vCPUs (AMD EPYC).", "relaxations with a learned potential, and not DFT (127 atoms): 25 s on one shared H100.", "rev-vdW-DF2 relaxation of a slab, 5 runs (112 to 127 atoms): 90 to 1,056 s each on 16 vCPUs (AMD EPYC).", "rev-vdW-DF2 single point on a slab, with a search for lower electronic states, 4 runs (112 to 127 atoms): 52 to 2,926 s each on 16 vCPUs (AMD EPYC).", "r²SCAN+rVV10 single point on a slab, with a search for lower electronic states, 2 runs (112 to 127 atoms): 224 to 282 s each on 16 vCPUs (AMD EPYC).", "optB88-vdW single point on a slab, with a search for lower electronic states, 2 runs (112 to 127 atoms): 51 to 63 s each on 16 vCPUs (AMD EPYC).", "RPBE single point on a slab, with a search for lower electronic states, 2 runs (112 to 127 atoms): 48 to 51 s each on 16 vCPUs (AMD EPYC).", "rev-vdW-DF2 force constants of an adsorbate by finite differences in the DFT code, 3 runs (127 atoms): 958 to 1,166 s each on 16 vCPUs (AMD EPYC)."]}